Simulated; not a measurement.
{"formula": "RaCr2(P2O7)2", "space_group": "P-1", "property": "magnetic ground state among collinear orders", "method": {"name": "r²SCAN+U (U = 1 eV on Cr)", "program": "dft", "known_error": "On oxides and halides with a U in our tests, it told rightly whether a magnet has a net moment or is an antiferromagnet in 158 of 184, missed measured ordered moments by 0.3 μB on average, and gave an order to 10 of 11 that really have none."}, "notes": ["The moments are spins alone, and a site's is that within a sphere whose radius is about 0.4 of its atom's shortest bond.", "The values with spin–orbit coupling rest on a further run, with no atom moved and the spins started along c. All the others leave it out.", "Nearly all the compounds of Ra from which the hull is built are copies of like elements' compounds, so a missing competing phase is likelier than usual.", "In our tests on oxides, the gap in r²SCAN with a U missed measured ones by 0.5 eV on average, and was about as often too wide as too narrow."], "caution": "Some of these results are doubtful; see the notes after them.", "values": {"magnetic_order": "antiferromagnetic", "kind_of_order_is_decided_in_this_method": true, "net_moment_μB_per_formula_unit": 0.0, "site_moments_μB": {"Cr": [2.42, -2.42]}, "with_spin_orbit": {"sizes_of_spin_moments_μB": {"Cr": 2.42}}, "without_it_on_the_same_k_points": {"sizes_of_spin_moments_μB": {"Cr": 2.42}}, "list_of_orders": [{"order": "spins opposed in none of the Cr–Cr pairs at 4.79 Å, none at 5.08 Å, all at 5.10 Å and all at 5.28 Å", "energy_meV_per_magnetic_atom": -1.1}, {"order": "the ground state's order (spins opposed in all of the Cr–Cr pairs at 4.79 Å, all at 5.08 Å, all at 5.10 Å and all at 5.28 Å)", "energy_meV_per_magnetic_atom": -1.0}, {"order": "spins opposed in none of the Cr–Cr pairs at 4.79 Å, none at 5.08 Å, none at 5.10 Å and all at 5.28 Å", "energy_meV_per_magnetic_atom": -0.3}, {"order": "spins opposed in all of the Cr–Cr pairs at 4.79 Å, none at 5.08 Å, all at 5.10 Å and all at 5.28 Å", "energy_meV_per_magnetic_atom": -0.2}, {"order": "parallel spins", "energy_meV_per_magnetic_atom": 0}]}, "structure": {"cell": {"a": 6.19, "b": 6.234, "c": 7.88, "alpha": 96.83, "beta": 101.27, "gamma": 105.3}, "sites": [["Ra", "1a", 0, 0, 0], ["Cr", "2i", 0.376, 0.6889, 0.2287], ["P", "2i", 0.1814, 0.4636, 0.8051], ["P", "2i", 0.4873, 0.2459, 0.336], ["O", "2i", 0.0675, 0.6764, 0.268], ["O", "2i", 0.2198, 0.6356, 0.9709], ["O", "2i", 0.2544, 0.6077, 0.6591], ["O", "2i", 0.324, 0.3649, 0.2404], ["O", "2i", 0.3269, 0.302, 0.8319], ["O", "2i", 0.4346, 0.0167, 0.2195], ["O", "2i", 0.4727, 0.2359, 0.5222]], "relaxed_in": "r²SCAN+U (U = 1 eV on Cr)", "starting_structure": "a guess, made by putting other elements into another crystal's structure, with its cell estimated from like compounds, by learned potentials and a fit to DFT's volumes"}, "ground_state": {"method": "r²SCAN+U", "program": "dft", "energy_above_hull_meV_per_atom": 0}, "notes_on_the_results": {"notes": ["By their coarse meshes of k-points, the list's energies can be several meV off.", "Spins are opposed in all of the Cr–Cr pairs at 4.79 Å and in all at 5.08 Å. The spins form alternating (001) layers, 3.5 to 4.1 Å apart.", "This is the lowest state found from 17 collinear starts. The list's distances and energies, per Cr, are from rougher runs with fewer k-points, on the structure relaxed from parallel spins. With the full k-points, and relaxed only where that promised a gain, this state lies 1.0 meV per Cr below parallel spins. Relaxing this order promised next to no gain, so its structure is the one to which the parallel start relaxed. The order that is lowest in the list has no final run to set against this one, so the pattern of the opposed spins is in doubt. The list leaves out further states, from −0.2 up."]}}